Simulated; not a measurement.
{"material": "amorphous Si₆₉P₁₆B₁₅ oxide", "nominal_atomic_percent": {"B": 4.99, "O": 66.72, "P": 5.32, "Si": 22.96}, "how_its_cells_were_made": "The learned potential PET-MAD-S 1.6 cooled 6 melts of about 98 atoms (starting temperature 4000 to 4500 K) at 110 to 120 K/ps, with its pressure corrected to DFT's, to 45% of their starting temperature, and then to 300 K in a few ps. VASP, in r²SCAN+rVV10 without spin, then relaxed each glass's atoms and volume at 0 K. Springs kept the hot anions from pairing. So fast a quench leaves more disorder than a real glass has, and the composition may really crystallise or unmix.", "cell": "Number 3 of 6. One cell's values scatter about the glass's.", "atoms_in_the_cell": {"B": 5, "O": 66, "P": 5, "Si": 23}, "structure": {"method": "A learned potential's quench, last relaxed in r²SCAN+rVV10 by our DFT code.", "cubic_cell_side_angstrom": 11.364, "positions_angstrom": {"B": [[8.03, 7.5, 6.94], [8.0, 4.28, 4.3], [6.35, 7.35, 0.09], [0.91, 3.1, 9.89], [0.82, 7.8, 0.65]], "O": [[0.88, 6.49, 0.98], [6.99, 1.29, 10.6], [0.72, 1.06, 5.56], [4.32, 3.6, 7.7], [9.53, 8.7, 10.96], [10.1, 2.6, 1.51], [4.7, 3.8, 2.58], [11.29, 7.44, 6.57], [6.39, 5.96, 0.01], [1.93, 3.29, 4.76], [7.17, 1.39, 7.46], [8.53, 6.29, 7.32], [9.16, 3.78, 7.93], [5.21, 7.75, 10.73], [1.62, 5.73, 5.63], [7.25, 8.13, 0.73], [3.94, 2.88, 0.24], [9.43, 0.37, 3.39], [2.09, 3.78, 9.86], [5.09, 2.54, 4.83], [3.7, 5.45, 11.11], [11.11, 3.76, 9.64], [10.81, 2.82, 4.0], [6.67, 10.31, 6.93], [8.72, 3.93, 3.18], [4.04, 4.93, 4.8], [10.25, 9.34, 3.08], [11.07, 10.02, 6.23], [6.5, 3.29, 0.76], [5.68, 9.04, 4.81], [4.35, 9.1, 7.09], [6.65, 4.47, 7.3], [8.62, 4.41, 5.5], [0.65, 7.72, 4.06], [1.75, 4.06, 1.01], [8.63, 10.33, 1.41], [6.67, 7.69, 6.87], [4.86, 0.61, 6.59], [1.44, 10.2, 3.69], [2.45, 8.17, 5.9], [0.94, 1.75, 10.18], [10.54, 8.92, 8.6], [10.96, 4.78, 2.5], [7.4, 10.13, 10.41], [2.33, 10.53, 6.54], [6.2, 0.23, 4.39], [9.87, 1.49, 9.23], [3.15, 11.0, 1.83], [5.2, 5.69, 8.91], [0.93, 8.76, 1.61], [6.66, 4.54, 4.18], [0.64, 8.18, 10.72], [0.54, 0.33, 8.06], [7.91, 9.68, 3.65], [1.49, 1.36, 3.07], [6.07, 3.49, 9.54], [8.88, 8.53, 6.63], [5.03, 10.95, 11.31], [2.19, 8.78, 8.38], [5.54, 11.32, 8.84], [5.59, 10.08, 2.36], [8.55, 3.45, 10.43], [11.11, 10.74, 10.38], [5.2, 1.3, 1.93], [2.08, 5.43, 3.13], [3.56, 0.36, 4.32]], "P": [[6.15, 0.34, 7.45], [5.48, 4.24, 8.3], [9.11, 10.4, 2.92], [2.79, 9.13, 7.09], [10.14, 3.43, 2.7]], "Si": [[2.88, 4.04, 11.23], [0.49, 9.02, 3.13], [5.16, 3.98, 4.13], [10.86, 9.15, 10.14], [1.07, 5.21, 1.91], [4.73, 11.17, 1.5], [6.34, 10.1, 3.78], [8.2, 9.33, 0.2], [5.09, 2.81, 1.38], [1.14, 7.25, 5.54], [6.25, 11.27, 10.31], [5.0, 6.13, 10.46], [5.83, 9.0, 6.42], [11.27, 0.7, 9.49], [4.89, 0.98, 4.99], [0.87, 2.12, 4.36], [7.08, 2.89, 10.68], [10.45, 8.74, 7.02], [8.24, 4.72, 7.04], [2.41, 0.04, 3.21], [9.66, 3.1, 9.31], [2.43, 4.81, 4.59], [0.8, 11.18, 6.58]]}}, "density": {"method": "The volume that VASP's r²SCAN+rVV10 gave after the learned potential's quench.", "known_error": "It was 4% from the measured density (root mean square) in 45 oxide glasses and dense films.", "g_per_cm3": 2.16}, "thermal_conductivity": {"method": "Calculated by the harmonic theory of Allen and Feldman, in r²SCAN+rVV10 without spin, by our plane-wave PAW DFT code. That relaxed the cell's atoms again at its volume, to 0.003 eV/Å, and found its force constants by perturbation theory, at 500 eV and Γ. They were interpolated to 4×4×4 wavevectors, with the long-ranged forces of the Born charges. A mode's diffusivity sums its couplings to the others by the heat flux, and we gave that sum's delta function a Gaussian's standard deviation of 1.6 meV, which is four spacings of the lower half of the modes. The modes have Bose–Einstein statistics, and the structure is frozen at every temperature. Anharmonicity, the long free paths of sound waves, any electrons' heat and a film's interfaces are left out.", "known_error": "It usually reads low, and it failed its check on films. For about 55 bulk oxide glasses at room temperature, it gave a median 0.8 of the measured value, and 0.65 to 1.1 for eight in ten. About a quarter of those were measured as diffusivities, which we multiplied by our own heat capacities. For 19 oxide and nitride films the median was 0.8 too, but that range was 0.5 to 1.6, and it predicted the changes between one laboratory's films no better than assuming none. In–Zn and In–Ga–Zn oxides read 0.45 to 0.75, and no oxide of Hf or Zr could be checked. Other temperatures are nearly unchecked, and the cold values can be much lower still, as Si₃N₄'s was at 100 K.", "at_300_k_w_per_m_k": 0.75, "along_x_y_and_z_at_300_k_w_per_m_k": [0.811, 0.729, 0.711], "by_temperature_w_per_m_k": {"100 K": 0.367, "150 K": 0.51, "200 K": 0.614, "250 K": 0.691, "300 K": 0.75, "400 K": 0.834, "500 K": 0.888, "600 K": 0.924}}, "dielectric_response": {"method": "Perturbation theory in r²SCAN+rVV10 by our DFT code, on a shifted 2×2×2 mesh, with the ions' part from the harmonic modes at Γ. One soft mode can dominate that part in a cell.", "known_error": "These weren't themselves checked against measurements. In 356 oxide cells both constants were a median 2% above those of a method in VASP, whose static constant erred by about 25% against measured oxides. That one was 1.6 to 1.8 times too high for five of nine films with much La or Zr, and only 0.4 to 0.6 of the four highest measured constants, those of Nb₂O₅, SrTa₂O₆, LaLuO₃ and a bismuth borate.", "electronic_dielectric_constant": 2.13, "static_dielectric_constant": 3.75, "mean_born_charges_e": {"B": 2.21, "O": -1.55, "P": 3.37, "Si": 3.24}}, "run_times": ["r²SCAN+rVV10 relaxation, perturbation theory with a field and Allen–Feldman sums in our DFT code (99 atoms): 423 s on 16 vCPUs (AMD EPYC)."]}